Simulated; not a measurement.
{"formula": "CrO2F2", "space_group": "P2_1/c", "property": "electric field gradients and quadrupole couplings", "method": {"name": "r²SCAN+rVV10", "program": "dft", "known_error": "In our tests on 74 crystals, 83 quadrupole couplings of various elements lay typically 10% from the measured ones, and within 25% four times in five, though small ones can be far off."}, "notes": ["The gradients are for atoms at rest. Vzz is the tensor's principal value of largest size. A coupling is the size of eQVzz/h, for the isotope's tabulated quadrupole moment Q (Stone, IAEA, INDC(NDS)-0833, 2021). A site's number counts its element's sites in the structure's order.", "The remaining notes are on the crystal's structure and ground state.", "In a chromate or an alkali metal's vanadate, the gap in r²SCAN+rVV10 can be too wide, as four were by 15 to 23% in our tests."], "caution": "Some of these results are doubtful; see the notes after them.", "values": {"sites": {"Cr": {"Vzz_1e21_V_per_m2": -5.58, "asymmetry": 0.9, "isotope": "53Cr", "quadrupole_coupling_size_MHz": 20.2, "highest_NQR_line_MHz": 11.4}, "O1": {"Vzz_1e21_V_per_m2": -6.58, "asymmetry": 0.79, "Vzz_axis": "at 70° to its shortest bond (to Cr)", "isotope": "17O", "quadrupole_coupling_size_MHz": 4.07, "highest_NQR_line_MHz": 1.11}, "O2": {"Vzz_1e21_V_per_m2": 6.76, "asymmetry": 0.93, "Vzz_axis": "at 88° to its shortest bond (to Cr)", "isotope": "17O", "quadrupole_coupling_size_MHz": 4.18, "highest_NQR_line_MHz": 1.12}, "F1": {"Vzz_1e21_V_per_m2": 13.3, "asymmetry": 0.04}, "F2": {"Vzz_1e21_V_per_m2": 11.6, "asymmetry": 0.5}}}, "structure": {"cell": {"a": 5.717, "b": 4.853, "c": 8.823, "beta": 93.06}, "sites": [["Cr", "4e", 0.1924, 0.0574, 0.3749], ["O", "4e", 0.3049, 0.1755, 0.9409], ["O", "4e", 0.3969, 0.6126, 0.8133], ["F", "4e", 0.0456, 0.1759, 0.2056], ["F", "4e", 0.1527, 0.6398, 0.0474]], "relaxed_in": "r²SCAN+rVV10", "starting_structure": "a measured one from the Crystallography Open Database"}, "ground_state": {"method": "r²SCAN+rVV10", "program": "dft", "energy_above_hull_meV_per_atom": 115, "magnetic_order": "none"}, "notes_on_the_results": {"notes": ["By Löwdin's projections, O1's p orbital along the axis of Vzz holds 1.56 electrons, and the two across it 1.39 each on average; O2's p orbital along the axis of Vzz holds 1.34 electrons, and the two across it 1.51 each on average. These counts move charge from anions to cations, so they compare only between sites with like neighbours, and to about 0.03 electron. So small an imbalance says little about the gradient.", "Where the asymmetry is near 1, Vzz's sign and axis say little.", "The remaining notes are on the crystal's structure and ground state.", "Started from a learned potential's guess instead, DFT relaxes the crystal into another form, with space group P2_1/c and 13.88 Å³ per atom, which is 10 meV per atom lower, and which the energy above the hull doesn't count."]}, "run_times": {"this_property": ["r²SCAN+rVV10 single point with electric field gradients (20 atoms, 168 k-points): 14 s on 16 vCPUs (Intel Xeon).", "r²SCAN+rVV10 single point (20 atoms, 168 k-points): 24 s on 16 vCPUs (Intel Xeon).", "Together these used 10 vCPU-minutes."]}}